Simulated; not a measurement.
{"formula": "BaAl2O4", "space_group": "P6_3", "property": "lattice thermal conductivity", "of": {"temperature_K": 600}, "method": {"name": "the phonons' Boltzmann equation with three-phonon, four-phonon and isotope scattering, and wave-like tunnelling between branches, on forces from r²SCAN", "program": "The DFT code, phono3py 4.13 and FourPhonon 1.3, with our own scripts for the force constants", "known_error": "In our tests near 300 K, some in PBEsol, crystals that were too anharmonic for this method or had imaginary modes came out at 0.3 to 4 times the measured value."}, "notes": ["An element's sites are numbered in the order in which the structure lists them.", "Wavevectors q are in the reciprocal axes of the conventional cell.", "The remaining notes are on the crystal's structure and ground state.", "The gap in r²SCAN is typically 20 to 30% too narrow, by our tests."], "caution": "Some of these results are doubtful; see the notes after them.", "structure": {"cell": {"a": 10.458, "c": 8.789}, "sites": [["Ba", "2a", 0, 0, 0], ["Ba", "6c", 0.0077, 0.5009, 0.0121], ["Al", "2b", "1/3", "2/3", 0.2018], ["Al", "2b", "1/3", "2/3", 0.8009], ["Al", "6c", 0.1539, 0.3281, 0.7048], ["Al", "6c", 0.1552, 0.3311, 0.3181], ["O", "2b", "1/3", "2/3", 1.0013], ["O", "6c", -0.0031, 0.8197, 0.7342], ["O", "6c", -0.0004, 0.3136, 0.8006], ["O", "6c", 0.1112, 0.3212, 0.5114], ["O", "6c", 0.1818, 0.6846, 0.7439], ["O", "6c", 0.1792, 0.5009, 0.2565]], "relaxed_in": "r²SCAN", "starting_structure": "a measured one from the Crystallography Open Database"}, "values": {"conductivity_W_per_m_K": null}, "ground_state": {"method": "r²SCAN", "program": "dft", "energy_above_hull_meV_per_atom": 0, "magnetic_order": "none"}, "notes_on_the_results": {"notes": ["The conductivity isn't settled, since at 600 K the calculated widths of its phonons are on average 11.7% of their frequencies, and we trust this perturbation theory only up to 8%. Without four-phonon scattering, whose calculated rates are unsure once they are so high, the mean width would be 7.1%. The fitted force constants give no imaginary phonon.", "The solution itself came to 1.31 W/(m K), as a mean over directions. That and the figures below may be far off, and count as no values. In our tests, crystals that were too anharmonic mostly came out at 0.4 to 0.9 times their measured conductivities, but CuI at 4 times. The force constants were fitted to the forces in 48 randomly displaced supercells, with Born charges found by perturbation theory with r²SCAN.", "By direction, the solution came to 1.03 W/(m K) in the plane of a and b, and 1.89 along c.", "The heat capacity is 2.50 MJ/(m³ K). In displacements as large as classical thermal motion's, the cubic forces are 22% of the harmonic ones. The strongest bonds set that figure, which says little of a loosely held atom. Over all the modes, most of which carry little heat, the phonons' widths are on average 11.7% of their frequencies, and would be 7.1% without four-phonon scattering. Four-phonon collisions make 26% of the scattering of those that carry the heat.", "Half of the heat is carried by phonons below 278 cm⁻¹, and nine tenths below 575, in a spectrum that reaches 942 and whose widest gap runs from 725 to 801. Half is carried by free paths of over 0.43 nm, in modes that hold 10% of the heat capacity. Half is carried by phonons that are faster than 1.8 km/s, and half by those that live longer than 0.26 ps. These medians follow whichever modes still carry the heat, so more scattering can raise them.", "By frequency, in steps of 100 cm⁻¹ from zero, the shares of the heat are 20, 12, 22, 17, 10, 11 and 5%, with 3% above 700. By branch, counted from the lowest at each wavevector, the first 6 carry 3, 7, 1, 3, 0 and 0%, and the other 162 together 86%.", "These are the 8 modes with the largest shares of the heat on this mesh of 45 wavevectors, each with its number of equivalent wavevectors, its frequency, speed and lifetime, and their joint share: branch 2 at q = (0, 0, 1/5), ×2, 27 cm⁻¹, 3.8 km/s, 2.3 ps, 3.6%; branch 4 at q = (0, 0, 1/5), ×2, 44 cm⁻¹, 4.9 km/s, 0.93 ps, 2.5%; branch 2 at q = (1/3, 0, 1/5), ×12, 44 cm⁻¹, 1.9 km/s, 0.47 ps, 1.7%; branch 1 at q = (0, 0, 1/5), ×2, 22 cm⁻¹, 2.6 km/s, 1.8 ps, 1.3%; branch 56 at q = (1/3, 0, 2/5), ×12, 222 cm⁻¹, 2.7 km/s, 0.23 ps, 1.0%; branch 75 at q = (1/3, 0, 1/5), ×12, 322 cm⁻¹, 2.4 km/s, 0.27 ps, 0.9%; branch 2 at q = (1/3, 0, 0), ×6, 37 cm⁻¹, 1.9 km/s, 0.35 ps, 0.8%; branch 59 at q = (1/3, 0, 1/5), ×12, 237 cm⁻¹, 2.5 km/s, 0.23 ps, 0.8%. The modes nearest Γ also stand for the longer waves that the mesh misses, so their shares, and those of the lowest frequencies, depend on the mesh. The four-phonon rates are sampled at random, so the lifetime and share of a mode that is scattered mostly that way can be far off.", "It would be 9% higher without four-phonon scattering, the same with one isotope of each element, and the same by relaxation times. Tunnelling between modes gives 82% of it, or 1.1 W/(m K), which is left out of the shares of the heat above. In grains of 100 nm, whose walls scatter every phonon, it is 1.31 W/(m K), or 100% as much. Of the heat in those grains, tunnelling aside, half is carried below 281 cm⁻¹ and nine tenths below 575, and the lowest three branches carry 11%. With the bulk crystal's tunnelling, the conductivity within such a grain is 1.02 W/(m K) along a, 1.02 along b and 1.88 along c. Tunnelling isn't calculated again for the mean values without four-phonon scattering, with one isotope of each element and in grains, but is held at 1.1 W/(m K).", "By the fitted force constants, the lowest optical mode at Γ is 45 cm⁻¹, with 66% of its kinetic energy on O (23% on O4 and 14% on O1) and 25% on Ba (20% on Ba2); and the lowest mode of the waves that double the cell, at M, is 39 cm⁻¹, with 59% of its kinetic energy on O (20% on O4 and 12% on O1) and 33% on Ba (29% on Ba2). Under 40 cm⁻¹ the fit can be off by tens of cm⁻¹, and can hide a weak instability.", "At 600 K its phonons are strongly damped. Heat then also shifts their frequencies, which is left out, and can change the value by a third or more.", "A separate calculation of its harmonic spectrum, by frozen waves, found no imaginary mode at its own wavevectors."]}, "run_times": {"this_property": ["Drawing of randomly displaced supercells: 7 s on 4 vCPUs (Intel Xeon).", "r²SCAN single point, 52 runs: from 13 s (224 atoms, 1 k-point) to 75 s (280 atoms, 4 k-points) on 16 vCPUs (AMD EPYC), summing to 27 min.", "r²SCAN DFPT permittivity and Born charges with their ground state (56 atoms, 3×3×3 k-mesh, further k-points of its own for the field's response): 88 s on 16 vCPUs (AMD EPYC).", "phono3py and FourPhonon, phonon Boltzmann transport with three-phonon scattering and randomly sampled four-phonon processes, after a fit of force constants to given forces (56 atoms, 45 three-phonon q-points): 9.2 min on 16 vCPUs (AMD EPYC).", "Together these used 10 vCPU-hours."]}}